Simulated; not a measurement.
{"formula": "CuVO3", "space_group": "R-3", "property": "point defect", "of": {"defect": "O vacancy"}, "method": {"name": "HSE06 supercell at one k-point, with the atoms held where r²SCAN left them after a search in PBEsol, and corrected for its size", "program": "VASP 6.6.1, with our DFT code for the band gap and the permittivities, and pydefect 0.10.1 for the correction", "known_error": "Seven anion vacancies' levels were 0.5 eV from measured ones on average."}, "notes": ["Charges from +2 to 0 were calculated, in a supercell of 80 atoms whose images lie 9.9 Å apart. There, at one mean-value k-point, away from Γ, VASP relaxed six defect structures with PBEsol, and then, with r²SCAN, the best at each charge that the defect held. A relaxation stops, often at its first step in the second functional, once it is predicted to gain under 4 meV more in the first or 8 meV in the second, and that gain is counted. One that runs out of steps may have up to 50 meV left. The size correction (after Kumagai and Oba) uses a static permittivity of 17 to 46 by axis.", "The remaining notes are on the crystal's structure and ground state.", "r²SCAN puts Cu's and Ag's filled d levels too high, so such a compound's gap is typically 0.8 to 1.5 eV too narrow, and can close."], "caution": "Some of these results are doubtful; see the notes after them.", "values": {"stable_charges": null, "transition_levels": null}, "structure": {"cell": {"a": 4.929, "c": 14.059}, "sites": [["Cu", "6c", 0, 0, 0.1415], ["V", "6c", 0, 0, 0.3552], ["O", "18f", 0.0078, 0.37, 0.9237]], "relaxed_in": "r²SCAN", "starting_structure": "a calculated one from the Materials Project"}, "ground_state": {"method": "r²SCAN", "program": "our DFT code", "energy_above_hull_meV_per_atom": 0, "magnetic_order": "none"}, "notes_on_the_results": {"notes": ["VASP then ran HSE06 on three of the defect's structures and on the perfect cell, with the atoms held. Those are the states that were stable in r²SCAN or might become so, and the hybrid hasn't tested any other charge. The valence-band top is the perfect cell's highest level, moved by r²SCAN's step from its k-point to the true top, and the gap of 1.5 eV is HSE06's by our DFT code.", "Its levels in HSE06 aren't settled, since not every run finished soundly.", "Counting from the valence-band top, the study from r²SCAN's energies, in the same gap, has (+2/+1) at 0.88 eV; (+1/0) at 1.44 eV.", "These further numbers aren't settled. By HSE06's own states, at +2 and 0, (+2/0) lies 0.64 eV below the conduction-band bottom."]}, "run_times": {"this_property": ["Our DFT code, r²SCAN single point (10 atoms, 98 k-points): 5 s on 4 vCPUs (AMD EPYC).", "Our DFT code, HSE06 single point with band energies (10 atoms, 196 k-points, bands at 6 k-points): 85 s on 16 vCPUs (AMD EPYC).", "Our DFT code, r²SCAN single point with band energies (10 atoms, 200 k-points, bands at 4 k-points): 5 s on 4 vCPUs (AMD EPYC).", "Our DFT code, r²SCAN DFPT Γ-point phonons, permittivity and Born charges with their ground state (10 atoms, 432 k-points, further k-points of its own for the field's response): 3.4 min on 4 vCPUs (Intel Xeon Platinum 8259CL).", "pydefect, finite-size charge corrections, 7 runs: 2 to 4 s each on 4 vCPUs, summing to 21 s.", "Its runs, timed or not, include those on the perfect crystal, and the semilocal search for the defect's structures."]}}